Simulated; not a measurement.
{"formula": "NH4BePO4", "space_group": "Pna2_1", "property": "Bader charges", "method": {"name": "r²SCAN, with Bader's analysis of the density", "program": "our DFT code", "known_error": "In our tests on over 100 crystals, our DFT code's and VASP's mean charges of an element differed by 0.01 e in the median, and by about 0.3 e at most, in perchlorates, where our DFT code's match a calculation with all the electrons."}, "notes": ["A Bader charge is not an oxidation state: in a salt it's usually smaller, and in an alloy it also counts how the atoms share the space.", "Our own script averages the atoms' charges, and gives any maximum of the density on a bond between two like atoms of a non-metal or metalloid to those atoms.", "The remaining notes are on the crystal's structure and ground state.", "The gap in r²SCAN is typically 20 to 30% too narrow, by our tests."], "structure": {"cell": {"a": 8.721, "b": 8.588, "c": 4.936}, "sites": [["N", "4a", 0.0039, 0.1946, 0], ["H", "4a", 0.0068, 0.2938, 0.1146], ["H", "4a", 0.01, 0.2251, 0.8001], ["H", "4a", 0.0976, 0.8627, 0.5436], ["H", "4a", 0.0993, 0.1295, 0.0539], ["Be", "4a", 0.1748, 0.4072, 0.4858], ["P", "4a", 0.1841, 0.5855, 0.9862], ["O", "4a", 0.0104, 0.6076, 0.9929], ["O", "4a", 0.2328, 0.455, 0.1833], ["O", "4a", 0.2357, 0.5383, 0.6986], ["O", "4a", 0.2385, 0.2373, 0.5673]], "relaxed_in": "r²SCAN", "starting_structure": "a calculated one from the Materials Project"}, "values": {"mean_charges_e": {"N": -1.19, "H": 0.51, "Be": 1.78, "P": 3.91, "O": -1.63}, "mean_basin_volumes_Å3": {"N": 15.4, "H": 2.4, "Be": 1.4, "P": 2.7, "O": 15.5}}, "ground_state": {"method": "r²SCAN", "program": "our DFT code", "energy_above_hull_meV_per_atom": 0, "magnetic_order": "none"}, "run_times": {"this_property": ["Our DFT code, r²SCAN single point with Bader charges (44 atoms, 108 k-points): 28 s on 16 vCPUs (AMD EPYC)."]}}